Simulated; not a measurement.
{"formula": "LaCu2In", "space_group": "Fm-3m", "property": "relaxed structure and formation energy", "method": {"name": "r²SCAN", "program": "dft", "known_error": "On alloys and other crystals with few anions or none in our tests, it missed measured formation enthalpies by 0.05 eV per atom and volumes by 1.5% on average."}, "notes": ["A learned potential took the relaxation's first steps, and DFT finished it. No distortion of lower symmetry was looked for, except any that an order of spins or orbitals brings, so the crystal may be unstable against one.", "The hull is built from a list of measured and predicted phases of these elements, in the same method. Most of those were relaxed by a learned potential and then loosely by DFT, which in a few left the potential's cell as it was.", "In our tests the cohesive energies of 22 transition metals missed by 0.4 eV per atom on average, and a compound carries its elements' errors in proportion.", "The states at the Fermi level are averaged over about 0.1 eV.", "The formation energy is relative to double hcp La, fcc Cu and tetragonal In.", "A real form can lie above another if it is made at high pressure or temperature. DFT can also misrank two forms, as r²SCAN puts rutile above anatase, and hcp Co above bcc."], "structure": {"cell": {"a": 6.852}, "sites": [["La", "4a", 0, 0, 0], ["Cu", "8c", 0.25, 0.25, 0.25], ["In", "4b", 0.5, 0.5, 0.5]], "relaxed_in": "r²SCAN", "before_relaxation": {"source": "a measured one from the Crystallography Open Database", "space_group": "Fm-3m", "cell": {"a": 6.856}, "sites": [["La", "4a", 0, 0, 0], ["Cu", "8c", 0.25, 0.25, 0.25], ["In", "4b", 0.5, 0.5, 0.5]]}}, "values": {"formation_energy_eV_per_atom": -0.294, "energy_above_hull_meV_per_atom": 67, "cohesive_energy_eV_per_atom": 3.82, "band_gap_eV": 0.0, "states_at_fermi_level_per_eV_per_atom": 0.35, "unenhanced_sommerfeld_coefficient_mJ_per_K2_per_mol_of_atoms": 0.83, "density_g_per_cm3": 7.86, "volume_Å3_per_atom": 20.1, "magnetic_order": "none", "dimensions_of_bonding": 3, "is_polar": false, "nearest_neighbours_Å": {"Cu–In": 2.97, "La–Cu": 2.97}, "neighbours": {"La": "8 Cu at 2.97 Å and 6 In at 3.43 Å", "Cu": "4 In at 2.97 Å, 4 La at 2.97 Å and 6 Cu at 3.43 Å", "In": "8 Cu at 2.97 Å and 6 La at 3.43 Å"}, "lowest_mixture_of_other_formulas": [{"formula": "LaCuIn", "space_group": "P-62m", "share_of_atoms": 0.562, "formation_energy_eV_per_atom": -0.459, "structure_is_by_analogy": true}, {"formula": "LaCu5In", "space_group": "Pnnm", "share_of_atoms": 0.438, "formation_energy_eV_per_atom": -0.233, "structure_is_from": "the Materials Project"}], "energy_above_that_mixture_meV_per_atom": 67}, "measured": ["Measured at an unlisted temperature: a = 6.856 Å (Felner, Solid State Communications 56, 315, 1985; COD 1524351). The relaxed volume is 0.2% smaller.", "Measured: volume 20.14 Å³/atom (diffraction)."], "notes_on_the_results": {"notes": ["Another structure of this formula, one from Alexandria in space group Pmma, lies 32 meV per atom below the crystal. That structure has a formation energy of −0.326 eV per atom and 20.7 Å³ per atom, and is listed with 8 atoms in its primitive cell. On its own mesh of k-points, that structure's gap is zero in r²SCAN (a full calculation may find another magnetic order).", "The relaxed crystal is itself among the listed phases, one from the Materials Project, and the Materials Project or the COD lists a sample in its space group.", "No lower state came from starting with parallel or opposed spins."]}, "run_times": {"relaxation_and_ground_state": ["r²SCAN single point, 8 runs: from 2 s (4 atoms, 432 k-points, light settings) to 13 s (8 atoms, 256 k-points, spin-polarised, light settings) on 4 vCPUs (AMD EPYC), summing to 52 s.", "r²SCAN relaxation, 2 runs (4 atoms, 4 steps): 9 s (8×8×8 k-mesh) and 21 s (14×14×14 k-mesh) on 4 vCPUs (AMD EPYC).", "r²SCAN single point with band energies (4 atoms, 8×8×8 k-mesh, bands at 108 k-points): 5 s on 4 vCPUs (AMD EPYC).", "Together these used 5.8 vCPU-minutes."]}}